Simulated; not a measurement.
{"formula": "TlAg2InBr6", "space_group": "R3", "property": "relaxed structure and formation energy", "method": {"name": "r²SCAN+rVV10", "program": "our DFT code"}, "notes": ["A learned potential took the relaxation's first steps, and DFT finished it. No distortion of lower symmetry was looked for, except any that an order of spins or orbitals brings, so the crystal may be unstable against one.", "The values with spin–orbit coupling rest on a further run, with no atom moved. All the others leave it out. In our tests on six compounds, our DFT code and VASP differed by 0.01 eV per atom on average in the coupling's effect on the formation energy.", "The hull is built from a list of measured and predicted phases of these elements, in the same method. Most of those were relaxed by a learned potential and then loosely by DFT, which in a few left the potential's cell as it was.", "In our tests the cohesive energies of 22 transition metals missed by 0.4 eV per atom on average, and a compound carries its elements' errors in proportion.", "Without spin–orbit coupling, which lowers free atoms of Tl, Pb, Bi and Po, the cohesive energy is too high.", "A label such as Ag1 counts that element's sites, in the structure's order.", "The formation energy is relative to hcp Tl, fcc Ag, fcc In and solid Br₂.", "Our list of phases has no other structure of this formula, so none was compared.", "r²SCAN+rVV10 puts Cu's and Ag's filled d levels too high, so such a compound's gap is typically 1 to 2 eV too narrow, and can close."], "structure": {"cell": {"a": 7.158, "c": 20.07}, "sites": [["Tl", "3a", 0, 0, 0], ["Ag", "3a", 0, 0, 0.1777], ["Ag", "3a", 0, 0, 0.7025], ["In", "3a", 0, 0, 0.5185], ["Br", "9b", 0.0141, 0.3225, 0.4449], ["Br", "9b", 0.0727, 0.7297, 0.2677]], "relaxed_in": "r²SCAN+rVV10", "before_relaxation": {"source": "a calculated one from the Alexandria database", "space_group": "R3", "cell": {"a": 7.331, "c": 20.394}, "sites": [["Tl", "3a", 0, 0, 0], ["Ag", "3a", 0, 0, 0.1853], ["Ag", "3a", 0, 0, 0.7071], ["In", "3a", 0, 0, 0.5181], ["Br", "9b", 0.0072, 0.3198, 0.4461], ["Br", "9b", 0.0741, 0.7235, 0.2683]]}}, "values": {"formation_energy_eV_per_atom": -0.733, "energy_above_hull_meV_per_atom": 41, "cohesive_energy_eV_per_atom": 2.76, "band_gap_eV": 1.92, "gap_is_direct": false, "least_direct_gap_eV": 2.12, "density_g_per_cm3": 5.67, "volume_Å3_per_atom": 29.69, "magnetic_order": "none", "formation_energy_with_spin_orbit_eV_per_atom": -0.713, "band_gap_with_spin_orbit_eV": 1.91, "least_direct_gap_with_spin_orbit_eV": 2.08, "dimensions_of_bonding": 3, "is_polar": true, "nearest_neighbours_Å": {"In–Br": 2.7, "Ag–Br": 2.82, "Tl–Br": 3.16}, "neighbours": {"Tl": "6 Br (3 at 3.16 and 3 at 3.38 Å) and 1 Ag at 3.57 Å [TlBr₆ octahedron, angles 81 to 104°]", "Ag1": "6 Br (3 at 2.85 and 3 at 2.88 Å) and 1 Tl at 3.57 Å [AgBr₆ octahedron, angles 80 to 100°]", "Ag2": "6 Br (3 at 2.82 and 3 at 2.95 Å) [AgBr₆ octahedron, angles 77 to 102°]", "In": "6 Br at 2.70 Å [InBr₆ octahedron, angles 86 to 95°]", "Br1": "1 In at 2.70 Å, 2 Ag at 2.82 and 2.85 Å and 1 Tl at 3.38 Å", "Br2": "1 In at 2.70 Å, 2 Ag at 2.88 and 2.95 Å and 1 Tl at 3.16 Å"}, "shortest_distances_of_other_pairs_Å": {"Ag–In": 3.69}, "lowest_mixture_of_other_formulas": [{"formula": "AgBr", "space_group": "Fm-3m", "share_of_atoms": 0.4, "formation_energy_eV_per_atom": -0.436, "structure_is_from": "the Materials Project"}, {"formula": "Tl3InBr6", "space_group": "P4_2/m", "share_of_atoms": 0.333, "formation_energy_eV_per_atom": -0.996, "structure_is_by_analogy": true}, {"formula": "InBr3", "space_group": "C2/m", "share_of_atoms": 0.267, "formation_energy_eV_per_atom": -1.007, "structure_is_from": "the Materials Project"}], "energy_above_that_mixture_meV_per_atom": 41}, "notes_on_the_results": {"notes": ["Through its 6 Br, Tl shares a face with 1 Ag, edges with 3 Ag, and corners with 3 Ag and 6 In. Through its 6 Br, Ag1 shares a face with 1 Tl, edges with 3 In, and corners with 3 Tl and 6 Ag (Ag–Br–Ag 124 to 151°). Through its 6 Br, Ag2 shares a face with 1 In, edges with 3 Tl, and corners with 6 Ag (Ag–Br–Ag 124 to 151°) and 3 In. Through its 6 Br, In shares a face with 1 Ag, edges with 3 Ag, and corners with 6 Tl and 3 Ag.", "No moments survive from a start with parallel spins.", "The band gap is indirect, from the zone-boundary point k = (0, 0.5, 1) to the zone-boundary point k = (0, 0, 1.5). The least direct gap lies at a point near k = (0, 0, 0.27). Here k is in the reciprocal axes of the conventional cell."], "on_the_method": {"known_error": "On compounds with a large volume per atom in our tests, it missed measured formation enthalpies by 0.06 eV per atom and volumes by 1.7% on average. Its competing phases and elements may have used any of our builds. Put on one zero, their energies agreed within 0.13 meV per atom in nine of ten, but about one magnetic run in fifty ended in another state."}}, "run_times": {"relaxation_and_ground_state": ["The learned potential PET-MAD, first guess at the structure, which DFT may not use (10 atoms): 10 s on 4 vCPUs (AMD EPYC).", "Our DFT code, r²SCAN+rVV10 single point, 2 runs (10 atoms): 10 s (25 k-points) and 15 s (50 k-points, spin-polarised) on 4 vCPUs.", "Our DFT code, r²SCAN+rVV10 relaxation, 2 runs (10 atoms): 8 s (50 k-points, 7 steps) and 10 s (162 k-points, 2 steps) on 16 vCPUs (Intel Xeon).", "Our DFT code, r²SCAN+rVV10 single point with band energies, 3 runs (10 atoms, 50 k-points): from 13 s (bands at 15 k-points) to 16 s (bands at 37 k-points) on 4 vCPUs (Intel Xeon), summing to 44 s.", "Our DFT code, r²SCAN+rVV10+SOC single point with band energies (10 atoms, 25 k-points, bands at 9 k-points): 6 s on 16 vCPUs (AMD EPYC).", "Together these used 12 vCPU-minutes."]}}